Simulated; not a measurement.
{"formula": "TaW7", "space_group": "Im-3m", "property": "surface energy and work function", "of": {"face": "(2 1 1)", "terminations": ["4 W, with TaW3 at 1.30 Å beneath it as cut", "TaW3, with 4 W at 1.30 Å beneath it as cut"]}, "method": {"name": "r²SCAN on a slab", "program": "dft", "known_error": "In our r²SCAN tests, work functions were 0.2 eV too low on average and up to 0.7 (37 faces of 16 crystals), and five elements' mean surface energies within 21% of measurement; compounds' are untested."}, "notes": ["The surface stress is rough: in our test on one face of a metal, it went from 0.8 to 1.9 N/m with the mesh and the thickness.", "The cut breaks 48.4 W–W (2.75 to 3.18 Å) and 16.1 Ta–W (2.75 to 3.18 Å) bonds per nm², for the two new faces together.", "The slab's two sides differ, so its energy and stress are their means, and any pair of numbers is in the order of the terminations.", "The slab is bare and stoichiometric. A learned potential (PET-OMat) chose its cut and starting positions, from which r²SCAN relaxed it, with its middle held. A reconstruction may have been missed, and no other thickness was tried.", "The values leave out spin–orbit coupling."], "structure": {"cell": {"a": 6.361}, "sites": [["Ta", "2a", 0, 0, 0], ["W", "6b", 0, 0.5, 0.5], ["W", "8c", 0.25, 0.25, 0.25]], "relaxed_in": "r²SCAN", "starting_structure": "an ordered model of a disordered alloy, made by putting other elements into a structure from the Materials Project or the Crystallography Open Database and relaxing it with the learned potential PET-OMat", "slab": {"atoms": 32, "thickness_A": 10.4, "surface_cell": {"a": 5.51, "b": 9.0, "gamma": 90.0}}}, "values": {"mean_surface_energy_J_per_m2": 3.71, "work_function_eV": [4.31, 4.2], "mean_tensile_surface_stress_averaged_over_directions_N_per_m": 3.3, "outer_atoms_move_out_from_slab_middle_A": [{"W": -0.18}, {"Ta": -0.1, "W": -0.18}]}, "ground_state": {"method": "r²SCAN", "program": "dft", "energy_above_hull_meV_per_atom": 2, "magnetic_order": "none"}, "notes_on_the_results": {"notes": ["Another cut of this face gives 3.88 J/m²."]}, "run_times": {"this_property": ["The learned potential PET-OMat, first guess at the structure, which DFT may not use (8 atoms): 8 s on 4 vCPUs (Intel Xeon).", "The learned potential PET-OMat, screening and relaxations of candidate slabs, 3 runs (at most 112 atoms): from 29 s (1 face) to 52 s (7 faces) on 16 vCPUs (AMD EPYC), summing to 1.9 min.", "r²SCAN relaxation in a fixed cell, 5 runs (cell with vacuum): from 26 s (24 atoms, 49 k-points, 5 steps) to 1.9 min (32 atoms, 35 k-points, 6 steps) on 16 vCPUs, summing to 4.6 min.", "r²SCAN single point, 6 runs: from 18 s (24 atoms, 100 k-points, cell with vacuum) to 65 s (32 atoms, 81 k-points, cell with vacuum) on 16 vCPUs, summing to 4.8 min.", "r²SCAN single point, 2 runs (8 atoms): 39 s (1,500 k-points) and 61 s (1,701 k-points) on 4 vCPUs (AMD EPYC).", "Together these used 3.1 vCPU-hours.", "These runs were for 5 cuts of its faces together."]}}